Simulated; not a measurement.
{"formula": "BaYMnTe4", "space_group": "P2_1/m", "property": "altermagnetism and spin splitting", "method": {"name": "r²SCAN+rVV10", "program": "dft", "known_error": "Its classing of a given order agreed with a second analysis for all 137 antiferromagnets in our tests, so it is as sure as the calculated order and structure."}, "notes": ["These values belong to the calculated collinear order, which may well not be the real one, and another order would have others.", "In the calculated order, spins are opposed in half of the Mn–Mn pairs at 5.32 Å and in all at 6.55 Å. The real crystal's pattern can be another.", "The values leave out spin–orbit coupling.", "The remaining notes are on the crystal's structure and ground state.", "The ground state leaves out spin–orbit coupling, which may narrow or close its gap.", "Without a U, the gap in r²SCAN+rVV10 of a compound with moments on an open d shell can be several times too narrow.", "r²SCAN+rVV10 can choose the wrong magnetic order, or give one to a crystal that really has none."], "caution": "The crystal's structure or ground state is in some doubt; see the notes after the results.", "values": {"is_altermagnet": false, "largest_spin_moment_within_a_sphere_μB": 4.12}, "structure": {"cell": {"a": 7.649, "b": 6.552, "c": 9.522, "beta": 107.76}, "sites": [["Ba", "2e", 0.242, 0.25, 0.0576], ["Y", "2e", 0.2659, 0.25, 0.5637], ["Mn", "2e", 0.7415, 0.25, 0.6786], ["Te", "2e", 0.5589, 0.25, 0.3978], ["Te", "2e", 0.5676, 0.25, 0.8762], ["Te", "4f", 0.0222, 0.5092, 0.7192]], "relaxed_in": "r²SCAN+rVV10", "starting_structure": "a calculated one from the Alexandria database"}, "ground_state": {"method": "r²SCAN+rVV10", "program": "dft", "energy_above_hull_meV_per_atom": 75, "magnetic_order": "antiferromagnetic"}, "notes_on_the_results": {"notes": ["It isn't an altermagnet, since a translation takes one spin's atoms to the other's, which makes the two spins' bands the same at every k-point. None of the orders that were searched is one.", "The remaining notes are on the crystal's structure and ground state.", "In its magnetic order, a distortion strains the crystal by up to 1.0% and shifts atoms by up to 0.10 Å, which is averaged out in the structure that is given."]}}